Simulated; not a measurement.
{"formula": "MgF2", "space_group": "P4_2/mnm", "property": "Seebeck coefficient against doping and temperature", "of": {"carriers": "holes"}, "method": {"name": "Boltzmann equation at a constant relaxation time, on HSE06's bands with spin–orbit coupling, as our own script fitted them to its levels and r²SCAN's", "program": "The DFT code and BoltzTraP2 26.3.1", "known_error": "In our only tests with gaps over 1 eV in r²SCAN, on three oxides and TiCoSb, whose gaps reach 2.2 eV, it fell short of all 14 measured coefficients, typically by a third."}, "notes": ["BoltzTraP2 interpolated the bands from 104 k-points that symmetry leaves distinct, and misses further points near the edges by about 1 meV.", "Each mass is that of one parabolic band with as many holes and the same conductivity or Seebeck coefficient.", "The values without an axis are for grains of all orientations side by side.", "While one sign of carrier conducts, the coefficient depends on how the relaxation time changes with energy, and not on its length. The second set of values has scattering in proportion to the density of states, which in doped crystals missed measurements by more, nearly always falling short, and sometimes had the wrong sign.", "Doping only moves the Fermi level in the static crystal's bands, which is crude at 10²¹ per cm³. Phonon drag and polarons are left out, and whether the crystal can be so doped or so heated isn't calculated.", "The remaining notes are on the crystal's structure and ground state.", "The gap of a halide in r²SCAN is typically 25 to 35% too narrow, by our tests."], "caution": "Some of these results are doubtful; see the notes after them.", "structure": {"cell": {"a": 4.622, "c": 3.047}, "sites": [["Mg", "2a", 0, 0, 0], ["F", "4f", 0.3029, 0.3029, 0]], "relaxed_in": "r²SCAN", "starting_structure": "a measured one from the Crystallography Open Database"}, "values": {"net_doping_per_cm3": [1e+18, 1e+19, 1e+20, 1e+21], "seebeck_coefficient_microvolt_per_K": {"300 K": [635, 437, 245, 89], "600 K": [736, 538, 342, 166], "900 K": [812, 614, 417, 234]}, "seebeck_coefficient_with_scattering_by_density_of_states_microvolt_per_K": {"300 K": [578, 381, 192, 48], "600 K": [668, 470, 274, 97], "900 K": [725, 527, 329, 142]}, "seebeck_coefficient_by_axis_microvolt_per_K": {"a": {"300 K": [635, 437, 244, 88], "600 K": [734, 536, 340, 163], "900 K": [807, 609, 412, 228]}, "c": {"300 K": [636, 438, 246, 92], "600 K": [741, 544, 348, 174], "900 K": [823, 625, 428, 246]}}, "conductivity_over_relaxation_time_1e18_per_ohm_m_s": {"300 K": [0.0088, 0.088, 0.87, 7.8], "600 K": [0.0077, 0.077, 0.76, 7.0], "900 K": [0.0065, 0.065, 0.65, 6.1]}, "conductivity_over_relaxation_time_by_axis_1e18_per_ohm_m_s": {"a": {"300 K": [0.0092, 0.092, 0.91, 8.1], "600 K": [0.008, 0.08, 0.79, 7.2], "900 K": [0.0067, 0.067, 0.66, 6.1]}, "c": {"300 K": [0.008, 0.079, 0.78, 7.1], "600 K": [0.0071, 0.071, 0.71, 6.6], "900 K": [0.0063, 0.063, 0.62, 5.9]}}, "fermi_level_below_the_valence_band_top_eV": {"300 K": [-0.13, -0.07, 0.0, 0.11], "600 K": [-0.31, -0.19, -0.07, 0.08], "900 K": [-0.53, -0.35, -0.17, 0.03]}, "conductivity_mass_in_electron_masses": {"300 K": [3.2, 3.2, 3.2, 3.6], "600 K": [3.6, 3.7, 3.7, 4.0], "900 K": [4.3, 4.3, 4.3, 4.6]}, "seebeck_mass_in_electron_masses": {"300 K": [3.0, 3.0, 3.0, 3.1], "600 K": [3.3, 3.3, 3.3, 3.6], "900 K": [3.9, 3.9, 4.0, 4.3]}, "highest_power_factor_over_relaxation_time_1e10_W_per_m_K2_s": {"300 K": 6.7, "600 K": 19, "900 K": 33}, "doping_at_that_power_factor_per_cm3": {"300 K": 4e+20, "600 K": 1e+21, "900 K": 1e+21}, "seebeck_coefficient_at_that_power_factor_microvolt_per_K": {"300 K": 137, "600 K": 166, "900 K": 234}, "gap_of_these_bands_eV": 9.47}, "ground_state": {"method": "r²SCAN", "program": "dft", "energy_above_hull_meV_per_atom": 0, "magnetic_order": "none"}, "notes_on_the_results": {"notes": ["The bands are r²SCAN's, corrected by a fit to HSE06's own levels at 68 k-points. Near the edges the fit misses a point that is left out of it by about 1 meV, on average.", "The bands have a gap of 9.47 eV, against a gap of 8.07 eV in r²SCAN with spin–orbit coupling.", "Within 0.3 eV of their top, the valence bands have maxima at Γ (one valley) and at Γ (one valley, 0.27 eV lower).", "The highest power factor is sought among the dopings of 10¹⁷ to 10²¹ per cm³ that give the coefficient the carriers' own sign, and leave the Fermi level within 0.5 eV of the gap. At 600 and 900 K it is still rising at one of those limits."]}, "run_times": {"this_property": ["r²SCAN+SOC single point with band energies, 4 runs (6 atoms, 128 k-points): from 11 s (bands at 20 k-points) to 23 s (bands at 70 k-points) on 4 vCPUs (AMD EPYC), summing to 62 s.", "Gaussian-process model of a hybrid's correction to the bands, 3 runs: 1 to 2 s each on 4 vCPUs (AMD EPYC), summing to 4 s.", "HSE06+SOC single point with band energies, 2 runs (6 atoms, 108 k-points, light settings): 4.5 min (bands at 28 k-points) and 5.2 min (bands at 20 k-points) on 16 vCPUs.", "BoltzTraP2, band interpolation and Boltzmann transport (6 atoms, 7 bands, 104 irreducible k-points): 7 s on 4 vCPUs (AMD EPYC).", "BoltzTraP2, band interpolation and search for valleys (6 atoms, 7 bands, 104 irreducible k-points): 4 s on 4 vCPUs (AMD EPYC).", "Together these used 2.7 vCPU-hours."]}}